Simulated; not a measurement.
{"formula": "Ba2Mg4Ge3Bi", "space_group": "P-4m2", "property": "optical response and colour of a metal", "method": {"name": "r²SCAN", "program": "dft", "known_error": "In our tests on 21 metals, its reflectance near 633 nm missed the measured one by 4 percentage points in the median, but by 19 to 28 in copper, TiN and AuAl₂, and in an earlier test by 38 in VN."}, "notes": ["The spectrum is that of independent particles, without local fields or spin–orbit coupling. The free electrons' damping isn't calculated, but taken as 0.1 eV. The transitions between bands are smeared by 0.1 eV, and their lifetimes, which would smooth peaks and dips, are left out.", "A reflectance is a flat surface's at normal incidence, and the colour is that of its mirror reflection in daylight. They and ε are means over polarisations. The film is free-standing and has that mean ε, and the sunlight is AM1.5G. The sphere is far smaller than the wavelength, and a value for a range is a mean over photon energy.", "The lowest plasmon is taken as the first energy at which ε₁ rises through zero with an ε₂ under 2, or under 5 if that zero is sharp. The strongest peak of energy loss can lie far higher. Over 8 eV ε₁ often grazes zero, so the plasmon can be many eV wide, and another zero could have counted. Its energy hasn't been tested against measurement."], "structure": {"cell": {"a": 4.829, "c": 11.311}, "sites": [["Ba", "2g", 0, 0.5, 0.2462], ["Mg", "1a", 0, 0, 0], ["Mg", "1b", 0.5, 0.5, 0], ["Mg", "2g", 0, 0.5, 0.6397], ["Ge", "1c", 0.5, 0.5, 0.5], ["Ge", "2g", 0, 0.5, 0.8725], ["Bi", "1d", 0, 0, 0.5]], "relaxed_in": "r²SCAN", "starting_structure": "a calculated one from the Alexandria database"}, "values": {"unscreened_plasma_energy_of_free_electrons_eV": 4.31, "least_unscreened_plasma_energy_over_polarisations_eV": 0.3, "polarisation_of_plasmon_and_onset": "across c", "lowest_plasmon_eV": 11.47, "interband_onset_eV": null, "reflectance_percent": {"450 nm": 52, "550 nm": 45, "633 nm": 42, "650 nm": 41}, "permittivity_at_633_nm": {"ε1": 14, "ε2": 13}, "interband_ε2": {"0.5 eV": 4.8, "0.75 eV": 6.6, "1 eV": 4.4, "1.25 eV": 4.1, "1.5 eV": 6.0, "2 eV": 14, "3 eV": 19, "5 eV": 5.7}, "colour_CIELAB": {"L*": 73, "a*": -1, "b*": -7, "C*": 7}, "sunlight_absorbed_by_an_opaque_piece_percent": 50, "daylight_through_a_10_nm_film_percent": 24, "width_of_hyperbolic_range_eV": 0.91, "absorption_of_a_small_sphere_in_water_um2_per_um3": {"400 to 700 nm": 10, "700 to 1350 nm": 8.7}, "mean_interband_ε2_from_800_to_2500_nm": 5.2}, "ground_state": {"method": "r²SCAN", "program": "dft", "energy_above_hull_meV_per_atom": 75, "magnetic_order": "none"}, "notes_on_the_results": {"notes": ["The free electrons' plasma energy is 4.31 eV (5.3 across c and 0.3 along c). The plasmon is given for light polarised across c, where the crystal conducts best. That polarisation's ε₁ first rises through zero at 1.38 eV, but with an ε₂ of 5.6 that is too damped to count as a plasmon. The lowest zero that is sharp, or has little loss, is the plasmon at 11.47 eV.", "Up to 8 eV, the mean ε₂ of the transitions between bands has a local peak of 21 at 2.8 eV. For light polarised across c, the ε₂ of the transitions between bands is already over 1 at 0.3 eV, the lowest energy that is looked at, so no onset is given. A clear window, in which it stays under 1 just above the plasmon, is looked for only where the plasmon lies under 5 eV.", "At 633 nm, by axis, ε is 8.4 + 11i across c and 24 + 19i along c. Depending on the polarisation, it reflects 37% across c and 51% along c, a contrast of 13 points by the unrounded values.", "Between 0.5 and 5 eV, a small sphere of it in water absorbs with its most prominent peak at 1.29 eV, where its cross-section for each volume is 17 μm² per μm³ and ε is −2.9 + 5.5i for the polarisation that absorbs most. By 5 eV that cross-section has risen further, to 94. The sphere's plasmon needs ε₁ near −3.5 and a small ε₂.", "From 0.3 eV, the lowest energy that is looked at, to 1.21 eV the crystal is hyperbolic: ε₁ is negative for one polarisation and positive for another, and in both larger in size than ε₂. The loss matters least at 0.48 eV, where ε is −103 + 29i across c and 20 + 3.5i along c. Its upper end is set by the negative ε₁, and just beyond it ε is −5.5 + 5.7i across c."]}, "run_times": {"this_property": ["r²SCAN single point with independent-particle optics (10 atoms, 256 k-points, 128-point k-mesh for the optics, 143 bands, k·p interpolation between the k-points): 2.0 min on 4 vCPUs (AMD EPYC)."]}}